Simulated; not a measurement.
{"formula": "C5H12CuN2O4", "space_group": "P-1", "property": "orbital make-up of the electronic states", "method": {"name": "r²SCAN+rVV10, with Löwdin's projections of the states", "program": "our DFT code", "known_error": "In our tests on 61 crystals, our DFT code and VASP agreed within 0.05 eV on a centre and 1 point on a share nine times in ten, but another choice of orbitals often changes a share by 10 to 60% of itself, and typically moves a centre by 0.1 eV, or by 0.3 for an early metal's d and 0.7 for a metal's p."}, "notes": ["Our DFT code projects the states on free atoms' orbitals, made orthogonal by Löwdin's method, and our own script averages over energy, so counts and shares are approximate.", "A shell's centre is the mean energy of the middle 80% of its filled states, over all its element's atoms, and its marks are the means around their 10% and 90% points. Its count includes its share of the bonds, so a formally empty shell has one too.", "What a shell has below the lowest energy that is counted, as in the 2s bands of N, O and F, is left out, so its count can be short.", "Energies are from the valence-band top, and states are counted down to −12 eV. A shell may have gaps between its marks, so its centre is a mean and needn't be a level. Weight in a distant band can pull a mark far out, and the centre too.", "The shares of the highest filled and the lowest empty state are means over any states that are degenerate with them. Those within 0.3 eV can differ, since a flatter band nearby can outweigh that state.", "The rest of the states lies in shells that aren't named, such as most elements' outer s, or in no orbital, as between the atoms. Most metals' empty p shells aren't projected on, so their neighbours' counts and shares take in part of that weight.", "The remaining notes are on the crystal's structure and ground state.", "Without a U, the gap in r²SCAN+rVV10 of a compound with moments on an open d shell can be several times too narrow.", "r²SCAN+rVV10 can choose the wrong magnetic order, or give one to a crystal that really has none."], "values": {"filled_shells": {"N 2p": {"electrons_per_atom": 2.5, "centre_eV": -6.77, "lower_mark_eV": -9.2, "upper_mark_eV": -2.2}, "H 1s": {"electrons_per_atom": 0.7, "centre_eV": -5.45, "lower_mark_eV": -9.7, "upper_mark_eV": -2.7}, "Cu 3d": {"electrons_per_atom": 9.3, "centre_eV": -2.05, "lower_mark_eV": -4.2, "upper_mark_eV": -0.7}, "C 2p": {"electrons_per_atom": 3.0, "centre_eV": -5.46, "lower_mark_eV": -8.5, "upper_mark_eV": -3.1}, "O 2p": {"electrons_per_atom": 4.6, "centre_eV": -4.19, "lower_mark_eV": -9.2, "upper_mark_eV": -1.2}}, "shares_within_0.3_eV_of_the_valence_band_top_percent": {"O 2p": 36, "Cu 3d": 35, "N 2p": 12, "H 1s": 6, "C 2p": 4, "the rest": 6}, "shares_within_0.3_eV_of_the_conduction_band_bottom_percent": {"Cu 3d": 56, "O 2p": 25, "N 2p": 8, "H 1s": 4, "C 2p": 2, "the rest": 5}, "shares_of_the_highest_filled_state_percent": {"O 2p": 38, "Cu 3d": 34, "N 2p": 11, "H 1s": 6, "C 2p": 4, "the rest": 6}, "shares_of_the_lowest_empty_state_percent": {"Cu 3d": 57, "O 2p": 24, "N 2p": 8, "H 1s": 4, "C 2p": 1, "the rest": 5}}, "structure": {"cell": {"a": 6.071, "b": 8.205, "c": 8.159, "alpha": 103.33, "beta": 92.46, "gamma": 91.15}, "sites": [["N", "2i", 0.0532, 0.27, 0.1815], ["N", "2i", 0.2138, 0.6937, 0.305], ["H", "2i", 0.04, 0.4506, 0.6239], ["H", "2i", 0.0522, 0.2324, 0.5389], ["H", "2i", 0.1286, 0.3196, 0.7569], ["H", "2i", 0.1278, 0.8737, 0.1713], ["H", "2i", 0.1841, 0.9537, 0.3894], ["H", "2i", 0.2772, 0.1381, 0.935], ["H", "2i", 0.3296, 0.7691, 0.5609], ["H", "2i", 0.3239, 0.5496, 0.4711], ["H", "2i", 0.4118, 0.0911, 0.6515], ["H", "2i", 0.4497, 0.8351, 0.9734], ["H", "2i", 0.4698, 0.0466, 0.2369], ["H", "2i", 0.4682, 0.3207, 0.5827], ["Cu", "2i", 0.2972, 0.5193, 0.1], ["C", "2i", 0.0164, 0.3281, 0.6518], ["C", "2i", 0.2404, 0.8658, 0.2771], ["C", "2i", 0.3598, 0.6723, 0.4477], ["C", "2i", 0.4443, 0.1849, 0.9213], ["C", "2i", 0.4729, 0.9152, 0.2434], ["O", "2i", 0.0304, 0.3712, 0.0808], ["O", "2i", 0.0931, 0.8358, 0.82], ["O", "2i", 0.2236, 0.2867, 0.2744], ["O", "2i", 0.4382, 0.3584, 0.9247]], "relaxed_in": "r²SCAN+rVV10", "starting_structure": "a measured one from the Crystallography Open Database"}, "ground_state": {"method": "r²SCAN+rVV10", "program": "our DFT code", "energy_above_hull_meV_per_atom": 359, "magnetic_order": "antiferromagnetic"}, "run_times": {"this_property": ["Our DFT code, r²SCAN+rVV10 single point with density of states (96 atoms, 36 k-points, 252-point k-mesh for the density of states, spin-polarised): 9.3 min on 16 vCPUs (AMD EPYC)."]}}